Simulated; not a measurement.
{"formula": "TiNi2Pt9", "space_group": "P4/mmm", "property": "altermagnetism and spin splitting", "method": {"name": "r²SCAN", "program": "dft", "known_error": "Its classing of a given order agreed with a second analysis for all 137 antiferromagnets in our tests, so it is as sure as the calculated order and structure."}, "notes": ["The values leave out spin–orbit coupling.", "The remaining notes are on the crystal's structure and ground state.", "r²SCAN can give a metal moments that are too large, or that the real one lacks, and can choose the wrong order."], "structure": {"cell": {"a": 3.882, "c": 11.612}, "sites": [["Ti", "1a", 0, 0, 0], ["Ni", "2g", 0, 0, 0.339], ["Pt", "1c", 0.5, 0.5, 0], ["Pt", "2e", 0, 0.5, 0.5], ["Pt", "2h", 0.5, 0.5, 0.3336], ["Pt", "4i", 0, 0.5, 0.1669]], "relaxed_in": "r²SCAN", "starting_structure": "a calculated one from the Alexandria database"}, "values": {"is_altermagnet": false, "largest_spin_moment_within_a_sphere_μB": 1.11}, "ground_state": {"method": "r²SCAN", "program": "dft", "energy_above_hull_meV_per_atom": 22, "magnetic_order": "antiferromagnetic"}, "notes_on_the_results": {"notes": ["In the calculated order, spins are opposed in all of the Ni–Ni pairs at 3.74 Å and in all at 3.88 Å. The real crystal's pattern can be another.", "It isn't an altermagnet, since a translation takes one spin's atoms to the other's, which makes the two spins' bands the same at every k-point. None of the orders that were searched is one.", "The remaining notes are on the crystal's structure and ground state.", "The search for the ground state has two passes, and its times and messages cover both. That descent is used where it ends clearly lower. The competing phases had no such descent, so a magnetic one may have a lower state too, which would raise the crystal against it.", "The filling of the orbitals can lower the symmetry, and so split sites and k-points that would be equivalent. The space group, polarity and names of k-points here are those of the structure with any slight distortion averaged out. To within 0.01 Å, the relaxed atoms themselves have the space group Cmmm."]}}